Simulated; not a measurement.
{"formula": "RbKSn2Bi2", "space_group": "P3m1", "property": "band gap", "method": {"name": "HSE06, without phonons or spin–orbit coupling, but for the values that name the coupling", "program": "dft", "known_error": "In our tests on 27 semiconductors to which it gave under 1 eV, HSE06 missed the measured gap by 0.2 eV on average."}, "notes": ["HSE06's band edges were sought on its k-mesh, at points where the ground state's bands lie at or near their edges, and where its own levels pointed to a narrower gap. So a place that symmetry doesn't fix is usually taken from those bands, and is only rough.", "The change that spin–orbit coupling makes to the gap is from HSE06 made self-consistent with it.", "Coordinates of k are in the reciprocal axes of the conventional cell.", "The remaining notes are on the crystal's structure and ground state.", "The ground state's two gaps alone don't show whether spin–orbit coupling has inverted the bands."], "caution": "Some of these results are doubtful; see the notes after them.", "values": {"band_gap_eV": 0.15, "gap_type": "indirect", "valence_top_at": "near k = (0.04, 0.02, 0)", "conduction_bottom_at": "Γ", "least_direct_gap_eV": 0.26, "least_direct_gap_at": "near k = (0.02, 0.02, 0)", "band_gap_with_spin_orbit_eV": 0.13, "least_direct_gap_with_spin_orbit_eV": 0.21}, "structure": {"cell": {"a": 4.511, "c": 13.246}, "sites": [["Rb", "1a", 0, 0, 0], ["K", "1b", "1/3", "2/3", 0.4997], ["Sn", "1c", "2/3", "1/3", 0.3096], ["Sn", "1c", "2/3", "1/3", 0.7966], ["Bi", "1a", 0, 0, 0.6861], ["Bi", "1b", "1/3", "2/3", 0.1991]], "relaxed_in": "r²SCAN+rVV10", "starting_structure": "a calculated one from the Open Quantum Materials Database"}, "ground_state": {"method": "r²SCAN+rVV10", "program": "dft", "energy_above_hull_meV_per_atom": 0, "band_gap_eV": 0.13, "band_gap_with_spin_orbit_eV": 0.08, "magnetic_order": "none"}, "notes_on_the_results": {"notes": ["At their nearest, the two edges' k-points lie 0.08 Å⁻¹ apart.", "In so narrow a gap the coupling may have inverted the bands, which this calculation doesn't check."]}, "run_times": {"this_property": ["HSE06 single point with band energies, 7 runs (6 atoms): from 18 s (54 k-points, bands at 2 k-points) to 64 s (72 k-points, bands at 21 k-points) on 16 vCPUs, summing to 5.2 min.", "HSE06+SOC single point with band energies, 3 runs (6 atoms, 54 k-points): from 4.5 min (bands at 3 k-points) to 14 min (bands at 21 k-points) on 16 vCPUs, summing to 24 min.", "Together these used 7.9 vCPU-hours."]}}